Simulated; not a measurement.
{"formula": "Mg2Au4AlSn", "space_group": "R-3m", "property": "orbital make-up of the electronic states", "method": {"name": "r²SCAN, with Löwdin's projections of the states", "program": "our DFT code", "known_error": "In our tests on 61 crystals, our DFT code and VASP agreed within 0.05 eV on a centre and 1 point on a share nine times in ten, but another choice of orbitals often changes a share by 10 to 60% of itself, and typically moves a centre by 0.1 eV, or by 0.3 for an early metal's d and 0.7 for a metal's p."}, "notes": ["Our DFT code projects the states on free atoms' orbitals, made orthogonal by Löwdin's method, and our own script averages over energy, so counts and shares are approximate.", "A shell's centre is the mean energy of the middle 80% of its filled states, over all its element's atoms, and its marks are the means around their 10% and 90% points. Its count includes its share of the bonds, so a formally empty shell has one too.", "Energies are from the Fermi level, and states are counted down to −12 eV, or −17 for Al 3p, Sn 5s and Sn 5p. A shell may have gaps between its marks, so its centre is a mean and needn't be a level. Weight in a distant band can pull a mark far out, and the centre too.", "Densities of states are of both spins, and are converged to about 5%, except beside narrow peaks and in dips. Those at the Fermi level are averaged over about 0.1 eV, so beside a steep edge they take in its tail.", "These states are calculated without spin–orbit coupling, which would split Au 5d and Sn 5p."], "caution": "Some of these results are doubtful; see the notes after them.", "values": {"filled_shells": {"Au 5d": {"electrons_per_atom": 9.7, "centre_eV": -5.38, "lower_mark_eV": -6.6, "upper_mark_eV": -3.9}, "Al 3p": {"electrons_per_atom": 2.8, "centre_eV": -4.39, "lower_mark_eV": -7.6, "upper_mark_eV": -0.8}, "Sn 5s": {"electrons_per_atom": 1.7, "centre_eV": -7.55, "lower_mark_eV": -10.1, "upper_mark_eV": -1.9}, "Sn 5p": {"electrons_per_atom": 3.4, "centre_eV": -3.76, "lower_mark_eV": -7.1, "upper_mark_eV": -0.7}}, "states_at_the_fermi_level_per_eV_per_atom": 0.27, "mean_states_per_eV_per_atom_in_ranges_from_the_fermi_level": {"−1.5 to 0 eV": 0.27, "−0.3 to 0 eV": 0.25, "0 to 0.3 eV": 0.27, "0 to 1.5 eV": 0.3}, "shares_at_the_fermi_level_percent": {"Sn 5p": 20, "Al 3p": 16, "Au 5d": 12, "Sn 5s": 3, "the rest": 49}, "states_at_the_fermi_level_per_eV_per_atom_of_its_element": {"Au 5d": 0.063, "Al 3p": 0.34, "Sn 5s": 0.072, "Sn 5p": 0.43}}, "structure": {"cell": {"a": 4.629, "c": 23.426}, "sites": [["Mg", "6c", 0, 0, 0.2484], ["Au", "6c", 0, 0, 0.1137], ["Au", "6c", 0, 0, 0.3644], ["Al", "3a", 0, 0, 0], ["Sn", "3b", 0, 0, 0.5]], "relaxed_in": "r²SCAN", "starting_structure": "a calculated one from the Alexandria database"}, "ground_state": {"method": "r²SCAN", "program": "our DFT code", "energy_above_hull_meV_per_atom": 75, "magnetic_order": "none"}, "notes_on_the_results": {"notes": ["Within 1.5 eV of the Fermi level the density of states, per eV and atom and averaged over about 0.1 eV, is highest (0.34) at +1.25 eV. Within 1.5 eV of the Fermi level it is lowest (0.23) at −0.25 eV.", "The rest of the states lies in shells that aren't named, such as most elements' outer s, or in no orbital, as between the atoms. At the Fermi level it is so large that the named shells are a poor description. Most metals' empty p shells aren't projected on, so their neighbours' counts and shares take in part of that weight."]}, "run_times": {"this_property": ["Our DFT code, r²SCAN single point with density of states (8 atoms, 9×9×9 k-mesh, 17×17×17 k-mesh for the density of states): 27 s on 16 vCPUs (AMD EPYC)."]}}